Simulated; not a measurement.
{"material": "amorphous Ta₇₆Ti₁₄Si₁₀ oxide", "nominal_atomic_percent": {"O": 70.41, "Si": 2.96, "Ta": 22.49, "Ti": 4.14}, "how_its_cells_were_made": "The learned potential PET-MAD-S 1.6 cooled 6 melts of about 98 atoms (starting temperature 4300 to 4400 K) at 94 to 97 K/ps, with its pressure corrected to DFT's, to 45% of their starting temperature, and then to 300 K in a few ps. VASP, in r²SCAN+rVV10 without spin, then relaxed each glass's atoms and volume at 0 K. Springs kept the hot anions from pairing. So fast a quench leaves more disorder than a real glass has, and the composition may really crystallise or unmix.", "cell": "Number 3 of 6. One cell's values scatter about the glass's.", "atoms_in_the_cell": {"O": 69, "Si": 3, "Ta": 22, "Ti": 4}, "structure": {"method": "A learned potential's quench, last relaxed in r²SCAN+rVV10 by our DFT code.", "cubic_cell_side_angstrom": 10.958, "positions_angstrom": {"O": [[7.61, 3.07, 9.5], [6.08, 7.08, 6.01], [10.28, 8.04, 8.92], [3.26, 5.46, 6.9], [2.6, 10.29, 8.71], [7.46, 2.85, 3.51], [0.2, 4.71, 10.76], [7.85, 8.96, 10.36], [5.85, 1.41, 4.86], [3.73, 9.62, 4.38], [8.81, 0.54, 4.97], [4.11, 8.65, 6.8], [10.46, 0.88, 1.69], [1.81, 7.86, 10.12], [10.32, 3.09, 3.11], [7.62, 7.59, 8.07], [8.82, 0.47, 7.41], [5.89, 7.49, 3.49], [9.39, 4.02, 5.35], [4.96, 0.27, 2.42], [4.19, 0.86, 7.83], [5.05, 6.64, 8.57], [1.72, 2.29, 8.15], [4.44, 3.83, 5.24], [5.23, 4.49, 10.14], [0.43, 10.22, 10.44], [7.3, 5.44, 4.17], [10.36, 6.53, 5.99], [10.86, 8.07, 3.92], [8.31, 7.74, 4.67], [8.65, 4.43, 1.39], [7.52, 0.59, 1.97], [6.55, 2.77, 0.97], [2.64, 4.09, 1.07], [3.94, 8.28, 2.23], [3.91, 5.39, 3.27], [6.59, 9.99, 4.41], [9.44, 9.34, 2.04], [1.95, 1.57, 2.66], [5.17, 9.27, 9.14], [8.74, 0.43, 10.5], [0.27, 1.6, 5.4], [10.15, 2.24, 9.4], [0.34, 10.87, 7.87], [10.89, 10.59, 3.9], [2.58, 7.03, 4.83], [1.42, 4.44, 5.09], [1.19, 9.26, 1.96], [3.43, 9.88, 0.14], [6.68, 9.82, 6.97], [4.89, 3.54, 7.76], [6.66, 1.69, 7.16], [1.51, 8.19, 7.27], [9.47, 7.16, 0.52], [4.43, 2.72, 2.4], [1.07, 6.46, 1.43], [1.25, 2.12, 10.88], [10.93, 4.42, 7.83], [6.48, 9.15, 1.63], [3.89, 1.43, 10.78], [3.1, 1.63, 5.81], [6.19, 5.58, 1.33], [9.95, 9.13, 6.09], [1.64, 10.37, 5.89], [2.39, 4.73, 9.42], [9.94, 5.74, 3.13], [6.22, 0.59, 9.63], [7.97, 5.7, 9.97], [3.58, 6.64, 0.55]], "Si": [[6.92, 6.93, 4.67], [9.84, 7.8, 5.16], [10.83, 9.31, 2.89]], "Ta": [[10.17, 5.68, 1.26], [8.62, 7.47, 9.61], [2.55, 8.51, 0.85], [2.68, 8.66, 5.69], [7.19, 0.26, 5.85], [4.81, 6.46, 2.16], [8.7, 4.27, 3.57], [7.71, 1.33, 8.91], [5.81, 8.19, 7.65], [4.8, 2.32, 6.25], [0.66, 3.43, 9.25], [10.67, 0.89, 10.82], [5.23, 9.58, 3.23], [2.29, 0.69, 7.29], [6.92, 4.34, 10.88], [10.35, 0.01, 6.13], [0.26, 1.54, 3.43], [6.18, 1.87, 2.54], [7.99, 10.01, 1.05], [0.96, 9.02, 8.82], [4.13, 5.02, 8.54], [3.06, 2.27, 1.22]], "Ti": [[10.84, 4.8, 6.03], [3.08, 5.19, 5.1], [4.38, 10.84, 9.54], [2.07, 5.53, 0.22]]}}, "density": {"method": "The volume that VASP's r²SCAN+rVV10 gave after the learned potential's quench.", "known_error": "It was 4% from the measured density (root mean square) in 45 oxide glasses and dense films.", "g_per_cm3": 6.76}, "thermal_conductivity": {"method": "Calculated by the harmonic theory of Allen and Feldman, in r²SCAN+rVV10 without spin, by our plane-wave PAW DFT code. That relaxed the cell's atoms again at its volume, to 0.003 eV/Å, and found its force constants by perturbation theory, at 500 eV and Γ. They were interpolated to 4×4×4 wavevectors, with the long-ranged forces of the Born charges. A mode's diffusivity sums its couplings to the others by the heat flux, and we gave that sum's delta function a Gaussian's standard deviation of 1.2 meV, which is four spacings of the lower half of the modes. The modes have Bose–Einstein statistics, and the structure is frozen at every temperature. Anharmonicity, the long free paths of sound waves, any electrons' heat and a film's interfaces are left out.", "known_error": "It usually reads low, and it failed its check on films. For about 55 bulk oxide glasses at room temperature, it gave a median 0.8 of the measured value, and 0.65 to 1.1 for eight in ten. About a quarter of those were measured as diffusivities, which we multiplied by our own heat capacities. For 19 oxide and nitride films the median was 0.8 too, but that range was 0.5 to 1.6, and it predicted the changes between one laboratory's films no better than assuming none. In–Zn and In–Ga–Zn oxides read 0.45 to 0.75, and no oxide of Hf or Zr could be checked. Other temperatures are nearly unchecked, and the cold values can be much lower still, as Si₃N₄'s was at 100 K.", "at_300_k_w_per_m_k": 0.701, "along_x_y_and_z_at_300_k_w_per_m_k": [0.71, 0.726, 0.667], "by_temperature_w_per_m_k": {"100 K": 0.373, "150 K": 0.498, "200 K": 0.587, "250 K": 0.652, "300 K": 0.701, "400 K": 0.766, "500 K": 0.805, "600 K": 0.83}}, "dielectric_response": {"method": "Perturbation theory in r²SCAN+rVV10 by our DFT code, on a shifted 2×2×2 mesh, with the ions' part from the harmonic modes at Γ. One soft mode can dominate that part in a cell.", "known_error": "These weren't themselves checked against measurements. In 356 oxide cells both constants were a median 2% above those of a method in VASP, whose static constant erred by about 25% against measured oxides. That one was 1.6 to 1.8 times too high for five of nine films with much La or Zr, and only 0.4 to 0.6 of the four highest measured constants, those of Nb₂O₅, SrTa₂O₆, LaLuO₃ and a bismuth borate.", "electronic_dielectric_constant": 4.27, "static_dielectric_constant": 18.7, "mean_born_charges_e": {"O": -2.46, "Si": 4.09, "Ta": 6.2, "Ti": 5.22}}, "run_times": ["r²SCAN+rVV10 relaxation, perturbation theory with a field and Allen–Feldman sums in our DFT code (98 atoms): 540 s on 16 vCPUs (AMD EPYC)."]}